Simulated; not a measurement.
{"formula": "Sc6ZrIn5", "space_group": "Immm", "property": "magnetic moments under pressure", "method": {"name": "r²SCAN, from cells of slightly less and more volume with the shape and atoms relaxed, at 0 K", "program": "dft", "known_error": "In our tests of r²SCAN on three strongly magnetic metals, the net moment's fall with pressure was within 12% of the measured one in two of them, but three times too small in YFe₂, and in 29 crystals whose d ln m/d ln V was 1 or more, another meta-GGA found no magnetic order in half, and typically differed by a factor of two in the rest."}, "notes": ["The remaining notes are on the crystal's structure and ground state.", "r²SCAN can give a metal moments that are too large, or that the real one lacks, and can choose the wrong order."], "structure": {"cell": {"a": 4.631, "b": 8.293, "c": 14.157}, "sites": [["Sc", "4g", 0, 0.2605, 0], ["Sc", "8l", 0, 0.2453, 0.3314], ["Zr", "2b", 0, 0.5, 0.5], ["In", "2c", 0.5, 0.5, 0], ["In", "4i", 0, 0, 0.1547], ["In", "4j", 0.5, 0, 0.3289]], "relaxed_in": "r²SCAN", "starting_structure": "a calculated one from the Alexandria database"}, "values": {"log_moment_slope_with_log_volume": null, "hydrostatic_bulk_modulus_GPa": null}, "ground_state": {"method": "r²SCAN", "program": "dft", "energy_above_hull_meV_per_atom": 51, "magnetic_order": "ferromagnetic"}, "notes_on_the_results": {"notes": ["Under pressure the cell shears or folds, by up to 7.3%, so no slope is given."]}, "run_times": {"this_property": ["r²SCAN relaxation in a fixed cell, 4 runs (12 atoms, 324 k-points, spin-polarised): from 1.9 min to 2.6 min (both of those: 3 steps) on 16 vCPUs (Intel Xeon), summing to 8.7 min."]}}